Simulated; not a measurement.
{"formula": "NiGe", "space_group": "Pnma", "property": "dilute substitutional solute", "of": {"solute": "Rh"}, "method": {"name": "r²SCAN supercell, relaxed in a fixed cell and corrected for its strain", "program": "dft", "known_error": "In pure non-magnetic metals, plain r²SCAN missed 22 measured heats of solution by 0.13 eV on average and up to 0.5, 32 changes of volume by 0.6 Å³ and up to 3.8, with transition metals' the worst, and 18 bindings with a vacancy by 0.07 eV and up to 0.2, and all three heats at saturation were 0.3 to 0.7 eV too high; no compound was checked."}, "notes": ["One atom of Rh took the place of one of Ni or Ge in a supercell of 64 atoms that repeats every 10.5 Å, and the atoms were relaxed in the fixed cell. Each of two unlike sites was calculated.", "No site between the atoms was calculated. Each relaxation kept its starting symmetry, so a lower form with less would have been missed. Zero-point motion and the entropy of vibrations are left out."], "structure": {"cell": {"a": 5.317, "b": 3.443, "c": 5.807}, "sites": [["Ni", "4c", 0.0049, 0.25, 0.1924], ["Ge", "4c", 0.1906, 0.25, 0.5857]], "relaxed_in": "r²SCAN", "starting_structure": "a measured one from the Crystallography Open Database"}, "values": {"replaces": "Ni", "heat_of_solution_from_its_element_eV": -1.14, "chemical_potential_of_the_replaced_atom_for_that_heat_from_its_element_eV": -0.53, "heat_of_solution_at_saturation_eV": 0.0, "change_of_volume_Å3_per_solute_atom": 3.8}, "ground_state": {"method": "r²SCAN", "program": "dft", "energy_above_hull_meV_per_atom": 0, "magnetic_order": "none"}, "notes_on_the_results": {"notes": ["Its heat of solution on Ni is −1.14 eV, counted from fcc Rh (space group Fm-3m), so dissolving it gives off heat. That is for the growth of the host that favours the solute most, with a chemical potential, counted from the element at 0 K, of −0.53 eV for Ni, in equilibrium with elemental Ge. It would be 1.49 eV on Ge, in the growth that favours each. At saturation the heat on Ni is 0.00 eV, with chemical potentials, counted from the elements at 0 K, of −0.91 eV for Rh and −0.30 eV for Ni, in equilibrium with solid Ni₃RhGe₄ from OQMD. With little or no cost even then, it may dissolve far beyond the dilute limit, or form a compound that isn't listed.", "Relaxing moves the nearest atoms: 6 Ge by 0.05 Å outwards on average; 2 Ni by 0.03 Å outwards on average. By the cell's stress and the host's bulk modulus, each atom of Rh would swell the crystal by 3.8 Å³, or 29% of a mean atom's volume. The Rh has next to no moment."]}, "run_times": {"this_property": ["Choice of a supercell: 3 s on 16 vCPUs (Intel Xeon).", "r²SCAN single point, 7 runs: from 8 s (8 atoms, 1,536 k-points) to 5.2 min (64 atoms, 192 k-points) on 16 vCPUs (AMD EPYC), summing to 16 min.", "r²SCAN relaxation in a fixed cell, 4 runs (64 atoms, 3×3×3 k-mesh): from 73 s (4 steps) to 1.9 min (6 steps) on 16 vCPUs (AMD EPYC), summing to 6.1 min.", "Together these used 5.9 vCPU-hours.", "Its runs, timed or not, include those on the perfect crystal, but not any shared ones behind its elements' energies and its competing phases."]}}